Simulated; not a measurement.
{"formula": "Sc6Ir5In", "space_group": "Immm", "property": "electric field gradients and quadrupole couplings", "method": {"name": "r²SCAN", "program": "dft", "known_error": "These runs use's own PAW data, which differ from the ground state's."}, "notes": ["The gradients are for atoms at rest. Vzz is the tensor's principal value of largest size. A coupling is the size of eQVzz/h, for the isotope's tabulated quadrupole moment Q (Stone, IAEA, INDC(NDS)-0833, 2021). A site's number counts its element's sites in the structure's order.", "Spin–orbit coupling is left out, which can move the gradients at and beside Ir and In. In our tests it moved some heavy elements' by next to nothing, and Bi's in Bi₂Se₃ by over half."], "caution": "Some of these results are doubtful; see the notes after them.", "structure": {"cell": {"a": 4.629, "b": 6.474, "c": 13.903}, "sites": [["Sc", "4g", 0, 0.2362, 0], ["Sc", "8l", 0, 0.2563, 0.328], ["Ir", "2b", 0, 0.5, 0.5], ["Ir", "4i", 0, 0, 0.1669], ["Ir", "4j", 0.5, 0, 0.3361], ["In", "2c", 0.5, 0.5, 0]], "relaxed_in": "r²SCAN", "starting_structure": "a calculated one from the Alexandria database"}, "values": {"sites": {"Sc1": {"Vzz_1e21_V_per_m2": -1.49, "asymmetry": 0.8, "isotope": "45Sc", "quadrupole_coupling_size_MHz": 7.92, "highest_NQR_line_MHz": 1.58}, "Sc2": {"Vzz_1e21_V_per_m2": 1.6, "asymmetry": 0.1, "isotope": "45Sc", "quadrupole_coupling_size_MHz": 8.52, "highest_NQR_line_MHz": 1.82}, "Ir1": {"Vzz_1e21_V_per_m2": 4.59, "asymmetry": 0.85, "Vzz_axis": "along a", "isotope": "191Ir", "quadrupole_coupling_size_MHz": 90.6, "highest_NQR_line_MHz": 50.4}, "Ir2": {"Vzz_1e21_V_per_m2": -0.94, "asymmetry": 0.64, "Vzz_axis": "along a", "isotope": "191Ir", "quadrupole_coupling_size_MHz": 18.6, "highest_NQR_line_MHz": 9.94}, "Ir3": {"Vzz_1e21_V_per_m2": 3.86, "asymmetry": 0.48, "Vzz_axis": "along b", "isotope": "191Ir", "quadrupole_coupling_size_MHz": 76.2, "highest_NQR_line_MHz": 39.5}, "In": {"Vzz_1e21_V_per_m2": -2.49, "asymmetry": 0.26, "isotope": "115In", "quadrupole_coupling_size_MHz": 46.6, "highest_NQR_line_MHz": 7.72}}}, "ground_state": {"method": "r²SCAN", "program": "dft", "energy_above_hull_meV_per_atom": 49, "magnetic_order": "none"}, "notes_on_the_results": {"notes": ["At Ir2, a coarser mesh of k-points changes the gradient by 8%.", "By Löwdin's projections in the DFT code, Ir1's d orbitals hold 8.08 electrons, and dxy + dx²−y² − (dxz + dyz)/2 − dz² is +0.01, with z along the axis of Vzz; Ir2's d orbitals hold 8.11 electrons, and dxy + dx²−y² − (dxz + dyz)/2 − dz² is −0.01, with z along the axis of Vzz; Ir3's d orbitals hold 8.09 electrons, and dxy + dx²−y² − (dxz + dyz)/2 − dz² is +0.03, with z along the axis of Vzz. These counts move charge from anions to cations, so they compare only between sites with like neighbours, and to about 0.03 electron. A positive imbalance makes Vzz more positive, but uneven p orbitals, which aren't counted, often outweigh it.", "The gradient at Ir1, Ir2 and Ir3 is less sure than the known error says.", "At Sc1, Sc2 and In, a coarser mesh of k-points may change the gradient by up to a quarter, or by 0.04 × 10²¹ V/m² where it is small.", "Where the asymmetry is near 1, Vzz's sign and axis say little."]}, "run_times": {"this_property": ["r²SCAN single point with electric field gradients (12 atoms, 960 k-points): 48 s on 4 vCPUs (Intel Xeon).", "r²SCAN single point with electric field gradients on a coarser k-mesh as a check (12 atoms, 480 k-points): 87 s on 4 vCPUs (Intel Xeon).", "r²SCAN single point (12 atoms, 480 k-points): 19 s on 16 vCPUs (Intel Xeon).", "Together these used 14 vCPU-minutes."]}}